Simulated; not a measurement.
{"formula": "Tl3CaNi2F9", "space_group": "P-3m1", "property": "electric field gradients and quadrupole couplings", "method": {"name": "r²SCAN+U (U = 2.4 eV on Ni)", "program": "our DFT code", "known_error": "In our tests on 74 crystals, none a known magnet or with a U, 83 quadrupole couplings lay typically 10% from the measured ones, but small ones can be far off, and in four salts with nearly degenerate d orbitals Fe's Mössbauer splittings were mostly 1.6 to 3 times too large."}, "notes": ["The gradients are for atoms at rest. Vzz is the tensor's principal value of largest size. A coupling is the size of eQVzz/h, for the isotope's tabulated quadrupole moment Q (Stone, IAEA, INDC(NDS)-0833, 2021). A site's number counts its element's sites in the structure's order.", "Spin–orbit coupling is left out, which can move the gradients at and beside Tl. In our tests it moved some heavy elements' by next to nothing, and Bi's in Bi₂Se₃ by over half.", "The gradient at Ni is less sure than the known error says. In our repeats of gradients over 0.3 × 10²¹ V/m² that passed our other checks, our DFT code's and VASP's sizes differed by over a quarter at 17 of 48 sites of Ni and 12 of 44 of Ir, against 4% of all others.", "We haven't compared a gradient at Tl1 and Tl2 with measurement, so the known error doesn't cover it.", "The gradients are those of the magnetic state, whose order, uneven filling of the orbitals or slight distortion can give a site a gradient or an asymmetry that the structure's symmetry forbids. Where it makes a site's atoms differ, the largest is given. An NQR line leaves out the hyperfine field of that order, which would split it.", "The remaining notes are on the crystal's structure and ground state.", "In our tests on five chlorides and bromides, the gap in r²SCAN with a U was up to 1.5 eV too narrow. We have tested no fluoride, whose gap may be several eV too narrow.", "With spin–orbit coupling a gap in r²SCAN+U is usually too narrow, so it needn't be nearer the real one than the gap without.", "r²SCAN+U can choose the wrong magnetic order, or give one to a crystal that really has none."], "values": {"sites": {"Tl1": {"Vzz_1e21_V_per_m2": 0.29, "asymmetry": 0.0}, "Tl2": {"Vzz_1e21_V_per_m2": 0.176, "asymmetry": 0.0}, "Ca": {"Vzz_1e21_V_per_m2": -0.84, "asymmetry": 0.0, "Vzz_axis": "along c", "isotope": "43Ca", "quadrupole_coupling_size_MHz": 0.83, "highest_NQR_line_MHz": 0.178}, "Ni": {"Vzz_1e21_V_per_m2": 0.059, "asymmetry": 0.0, "isotope": "61Ni", "quadrupole_coupling_size_MHz": 0.231, "highest_NQR_line_MHz": 0.116}, "F1": {"Vzz_1e21_V_per_m2": 9.63, "asymmetry": 0.09}, "F2": {"Vzz_1e21_V_per_m2": 5.64, "asymmetry": 0.09}}}, "structure": {"cell": {"a": 5.922, "c": 7.317}, "sites": [["Tl", "1a", 0, 0, 0], ["Tl", "2d", "1/3", "2/3", 0.3193], ["Ca", "1b", 0, 0, 0.5], ["Ni", "2d", "1/3", "2/3", 0.8421], ["F", "3e", 0.5, 0, 0], ["F", "6i", 0.1748, 0.8252, 0.6828]], "relaxed_in": "r²SCAN+U (U = 2.4 eV on Ni)", "starting_structure": "a calculated one from the Alexandria database"}, "ground_state": {"method": "r²SCAN+U", "program": "our DFT code", "energy_above_hull_meV_per_atom": 8, "magnetic_order": "antiferromagnetic"}, "run_times": {"this_property": ["Our DFT code, r²SCAN+U single point with electric field gradients (15 atoms, 240 k-points, spin-polarised): 31 s on 16 vCPUs (Intel Xeon)."]}}